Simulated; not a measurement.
{"formula": "SiO2", "space_group": "P4_12_12", "property": "pair of antisites", "of": {"defect": "O and Si on each other's sites", "charge": 0}, "method": {"name": "r²SCAN supercell, relaxed in a fixed cell", "program": "dft", "known_error": "It wasn't checked against measurement; in seven tests a larger cell changed it by up to 0.34 eV, and may change it by more where the two atoms aren't neighbours or leave their sites."}, "notes": ["Those differ slightly, which adds to the error of any difference between the runs, and can by itself fail a check.", "Only the neutral defect was calculated, though in a crystal with a gap a charged one may cost less.", "The remaining notes are on the crystal's structure and ground state.", "A real form can lie above another if it is made at high pressure or temperature. DFT can also misrank two forms, as r²SCAN puts rutile above anatase, and hcp Co above bcc.", "The gap in r²SCAN is typically 20 to 30% too narrow, by our tests."], "caution": "The crystal's structure or ground state is in some doubt; see the notes after the results.", "structure": {"cell": {"a": 4.984, "c": 6.926}, "sites": [["Si", "4a", 0.1982, 0.1982, 0], ["O", "8b", 0.1081, 0.7616, 0.4309]], "relaxed_in": "r²SCAN", "starting_structure": "a measured one from the Crystallography Open Database"}, "values": {"energy_to_exchange_two_nearby_atoms_eV": null}, "ground_state": {"method": "r²SCAN", "program": "dft", "energy_above_hull_meV_per_atom": 7, "magnetic_order": "none"}, "notes_on_the_results": {"notes": ["Its energy isn't settled. Of the 36 atoms over 5.0 Å away, it moves 4 by more than the 0.5 Å that is allowed. The largest such move is O's 0.97 Å, so the supercell may be too small for it, or the crystal unstable. In a supercell of 96 atoms that repeats every 12.1 Å, the calculation gave 14.22 eV for the exchange of O–Si (3.50 Å). The cell's net moment changed by 2.00 μB. A lone swap's energy in this crystal may be very different, so nothing here counts as a value. A learned potential (PET-OMat) finds the crystal itself ready to distort, which may be its own error, so DFT started from the undistorted crystal. Other minima weren't looked for, and one may be lower.", "The remaining notes are on the crystal's structure and ground state.", "The crystal lies 7 meV per atom above another structure of this formula, a measured one (COD 9005017) in space group P3_221."]}, "run_times": {"this_property": ["The learned potential PET-OMat, relaxations of a supercell with an antisite pair, 2 runs (96 atoms): 1.9 min (3 defect positions) and 2.0 min (1 defect position) on 16 vCPUs (Intel Xeon).", "r²SCAN relaxation in a fixed cell, 6 runs (96 atoms, 4 k-points): from 39 s (10 steps) to 85 s (28 steps) on 16 vCPUs (AMD EPYC), summing to 6.8 min.", "r²SCAN single point, 8 runs (96 atoms, spin-polarised): from 21 s (4 k-points) to 82 s (16 k-points) on 16 vCPUs (AMD EPYC), summing to 4.4 min.", "r²SCAN single point, 2 runs (12 atoms): 6 s (32 k-points) and 9 s (128 k-points) on 4 vCPUs (AMD EPYC).", "r²SCAN single point (96 atoms, 4 k-points, spin-polarised): 79 s on 16 vCPUs (AMD EPYC).", "Together these used 4.4 vCPU-hours.", "Its runs, timed or not, include those on the perfect crystal."]}}